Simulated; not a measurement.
{"formula": "ReSi2O3(PO4)3", "space_group": "P-1", "property": "Bader charges", "method": {"name": "r²SCAN, with Bader's analysis of the density", "program": "our DFT code", "known_error": "In our tests on over 100 crystals, our DFT code's and VASP's mean charges of an element differed by 0.01 e in the median, and by about 0.3 e at most, in perchlorates, where our DFT code's match a calculation with all the electrons."}, "notes": ["Sites are numbered by element in the order of the structure's list, and are given only where an element's atoms differ by 0.05 e or more.", "A Bader charge is not an oxidation state: in a salt it's usually smaller, and in an alloy it also counts how the atoms share the space.", "Our own script averages the atoms' charges, and gives any maximum of the density on a bond between two like atoms of a non-metal or metalloid to those atoms.", "The values leave out spin–orbit coupling.", "The remaining notes are on the crystal's structure and ground state.", "The gap in r²SCAN is typically 20 to 30% too narrow, by our tests."], "structure": {"cell": {"a": 7.896, "b": 7.896, "c": 10.906, "alpha": 73.05, "beta": 84.97, "gamma": 60.1}, "sites": [["Re", "2i", 0.2294, 0.9707, 0.9245], ["Si", "2i", 0.1615, 0.179, 0.4735], ["Si", "2i", 0.4841, 0.5685, 0.3472], ["P", "2i", 0.0847, 0.6218, 0.3272], ["P", "2i", 0.1646, 0.8175, 0.674], ["P", "2i", 0.4768, 0.0685, 0.6715], ["O", "1a", 0, 0, 0], ["O", "1h", 0.5, 0.5, 0.5], ["O", "2i", 0.0283, 0.1432, 0.3748], ["O", "2i", 0.0391, 0.7362, 0.4285], ["O", "2i", 0.0439, 0.2517, 0.7953], ["O", "2i", 0.0749, 0.4279, 0.3772], ["O", "2i", 0.1374, 0.8744, 0.7973], ["O", "2i", 0.2561, 0.9219, 0.572], ["O", "2i", 0.2798, 0.0983, 0.0021], ["O", "2i", 0.3009, 0.5665, 0.2933], ["O", "2i", 0.3029, 0.2157, 0.5735], ["O", "2i", 0.3164, 0.5824, 0.7061], ["O", "2i", 0.3596, 0.097, 0.3767], ["O", "2i", 0.3773, 0.726, 0.009], ["O", "2i", 0.4221, 0.9636, 0.7968], ["O", "2i", 0.4506, 0.7988, 0.2925]], "relaxed_in": "r²SCAN", "starting_structure": "a calculated one from the Materials Project"}, "values": {"mean_charges_e": {"Re": 3.13, "Si": 3.38, "P": 3.93, "O": -1.45}, "charges_of_unlike_sites_e": {"O1": -1.01, "O2": -1.69, "O3": -1.61, "O4": -1.62, "O5": -1.48, "O6": -1.61, "O7": -1.48, "O8": -1.62, "O9": -0.7, "O10": -1.63, "O11": -1.61, "O12": -1.63, "O13": -1.61, "O14": -0.7, "O15": -1.41, "O16": -1.63}, "mean_basin_volumes_Å3": {"Re": 9.1, "Si": 2.6, "P": 2.6, "O": 15.3}}, "ground_state": {"method": "r²SCAN", "program": "our DFT code", "energy_above_hull_meV_per_atom": 0, "magnetic_order": "none"}, "notes_on_the_results": {"notes": ["The basins leave out 10% of the cell, where the density is under 0.001 electrons per bohr³."]}, "run_times": {"this_property": ["Our DFT code, r²SCAN single point with Bader charges (42 atoms, 75 k-points): 51 s on 16 vCPUs (AMD EPYC)."]}}